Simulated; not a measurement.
{"formula": "Na2MgSi5O12", "space_group": "P2/c", "property": "point defect", "of": {"defect": "Tb on Na's site", "site": ["Na", "2f", 0.5, 0.4571, 0.25]}, "method": {"name": "r²SCAN supercell at one k-point, searched from several starting structures in PBEsol, relaxed in VASP, given its energies by single points in our DFT code, corrected for its size, and set against HSE06's band edges, with the 4f electrons of Tb held in the core, as many as Tb³⁺ has", "program": "VASP 6.6.1 for the supercells' structures, with our DFT code for their energies, our DFT code for the band edges and the permittivity, and pydefect 0.10.1 for the correction", "known_error": "This sort of defect wasn't checked systematically, but donors' levels deeper than 0.1 eV were 0.4 eV from measured ones on average, and anion vacancies' 0.6 eV; any level at which the 4f shell of Tb gains or loses an electron is missing, and so is any charge that needs one; formation energies were 0.5 eV off for Schottky and Frenkel pairs, nearly all in halides, and a like calculation of neutral oxygen vacancies was 0.8 eV off. All those tests but the oxygen vacancies' had VASP's energies for the supercells, and not our DFT code's. The cells weren't relaxed again in our DFT code, which would usually change the energies only slightly. A capture's relaxation and emission peak are more sensitive to that."}, "notes": ["The remaining notes are on the crystal's structure and ground state.", "The gap in r²SCAN is typically 20 to 30% too narrow, by our tests."], "caution": "Some of these results are doubtful; see the notes after them.", "structure": {"cell": {"a": 5.272, "b": 8.629, "c": 9.236, "beta": 104.62}, "sites": [["Na", "2e", 0, 0.052, 0.25], ["Na", "2f", 0.5, 0.4571, 0.25], ["Mg", "2e", 0, 0.6553, 0.25], ["Si", "2f", 0.5, 0.8469, 0.25], ["Si", "4g", 0.1989, 0.3351, 0.4628], ["Si", "4g", 0.3182, 0.1515, 0.0448], ["O", "4g", 0.0854, 0.2472, 0.0924], ["O", "4g", 0.1929, 0.4942, 0.9018], ["O", "4g", 0.2606, 0.1558, 0.8621], ["O", "4g", 0.3004, 0.307, 0.6439], ["O", "4g", 0.3168, 0.0151, 0.6243], ["O", "4g", 0.3994, 0.2336, 0.3872]], "relaxed_in": "r²SCAN", "starting_structure": "a measured one from the Crystallography Open Database"}, "values": {"host_band_gap_eV": 7.0, "stable_charges": [2, 0], "further_charges_may_be_stable": true, "transition_levels": [{"charges": "+2/0", "above_valence_band_eV": 5.76, "below_conduction_band_eV": 1.24}], "formation_energy_with_fermi_level_at_valence_band_top_eV": {"+2": -6.84, "+1": -1.02, "0": 4.69}, "formation_energy_with_fermi_level_in_mid_gap_eV": 0.16, "growth_for_these_energies": {"favours_the_defect": "most", "chemical_potentials_from_elements_at_0_K_eV": {"Tb": -3.47, "Na": -0.95}, "in_equilibrium_with": ["the phases into which the crystal would decompose, in its place", "elemental Si", "solid SiO₂ from the Materials Project", "solid Na₂Si₂O₅ from the Materials Project", "solid NaTbSi₂O₆ from the Materials Project"]}, "capture_of_a_carrier": {"charge_before": 0, "captures": "hole", "zero_phonon_line_eV": 5.71, "relaxation_energy_eV": 2.99, "mean_phonon_energy_meV": 51, "huang_rhys_factor": 58.5, "classical_barrier_to_nonradiative_capture_eV": 0.62, "emission_peak_if_radiative_eV": 2.72, "emission_width_at_300_K_eV": 1.06}}, "ground_state": {"method": "r²SCAN", "program": "our DFT code", "energy_above_hull_meV_per_atom": 13, "magnetic_order": "none"}, "notes_on_the_results": {"notes": ["Charges from +2 to 0 were calculated, in a supercell of 120 atoms whose images lie 10.1 Å apart. There, at one mean-value k-point, away from Γ, VASP relaxed 15 defect structures with PBEsol, and then, with r²SCAN, the best at each charge that the defect held. A relaxation stops, often at its first step in the second functional, once it is predicted to gain under 4 meV more in the first or 8 meV in the second, and that gain is counted. One that runs out of steps may have up to 50 meV left. The size correction (after Kumagai and Oba) uses a static permittivity of 6.5 to 7.7 by axis. Of two sites it is on the one that is lowest at a charge of +2, by 0.54 eV in PBEsol. Its other charges were started only there, and on another site its levels may differ.", "Aligned by the mean electrostatic potential, HSE06's valence-band top lies 0.86 eV below r²SCAN's, and its conduction-band bottom 0.22 eV above r²SCAN's, whose gap is 5.92 eV with the supercell's settings. Unless it is said below, a deep level stays put while those edges move, so its depth changes by that edge's shift.", "The formation energies and levels are from single points in our DFT code with r²SCAN, at the same k-point, on the structures that VASP relaxed: the perfect cell's and the defect's at charges of +2, +1 and 0. The elements' energies are our DFT code's too, as the chemical potentials are. The structures, the spins, the orbitals that decide which states count and the relaxation that follows a capture are VASP's. So are r²SCAN's own gap and band edges above, and the energy by which the perfect crystal traps a carrier, which therefore compares only roughly with the energies here. Our DFT code holds the 4f electrons of Tb in the core too, with an f projector that was set by agreement with VASP.", "The level (+2/0) takes more than one electron at once, but there the charge +1 lies 0.06 eV higher, so near that a negative U isn't shown.", "At a charge of +2, it has 8 O at 2.29 to 2.78 Å, where Na had 6 O at 2.39 to 2.44 Å, and lies 0.3 Å off the site. At a charge of 0, it has 7 O at 2.18 to 2.65 Å, where Na had 6 O at 2.39 to 2.44 Å, and lies 0.4 Å off the site, and one O atom has moved 1.5 Å away from the defect's site.", "The competing phases have Tb only as trivalent, so a real phase with another valence could raise the defect's least cost. These energies put the crystal 13 meV per atom above its competing phases of other formulas, which is within the functional's error, so it is taken as level with them, which narrows the chemical potentials' range or fixes them.", "At a charge of 0 the defect can capture a hole from the valence-band top, which frees 5.71 eV. The atoms then move, by 9.1 amu^½ Å in mass-weighted distance, and give 2.99 eV to phonons, so the emission peaks at 2.72 eV. Of that relaxation, 0.43 eV is the correction for the cell's size, mostly for the ions' polarisation beyond it. The motion and its forces are only those within the cell. By the forces that set off that motion, the phonons' mean energy is 51 meV, and so the Huang–Rhys factor is 59. That makes the band 0.92 eV wide at half its height in the cold, and 1.06 eV at 300 K. The two states' parabolas cross 0.62 eV up, which is the classical barrier to capture without light. Any error in HSE06's gap passes into these energies. This capture is at the level (+1/0), 5.71 eV above the valence-band top and 1.30 eV below the conduction-band bottom. That isn't among the levels above, since the state at a charge of +1 misses being stable by 0.06 eV where it comes nearest. In that state, with one unpaired electron and 75% of the atoms' spin on one Tb, it has 6 O at 2.34 to 2.45 Å, where Na had 6 O at 2.39 to 2.44 Å. Stiff modes rule the phonons' mean energy, so the Huang–Rhys factor is a lower bound. This isn't the light of a transition within Tb's own d or f shells, which wasn't calculated. The hole is taken from its band's edge, though by this method it first traps itself in this crystal, by 1.27 eV, which would lower the zero-phonon line by as much. In our tests in GaN, this method's emission peaks were 0.15 to 0.9 eV too low.", "The 4f electrons of Tb are held in the core, so any band edge, level or trapping that they would bring is left out. No run was made at a negative charge, since the search stops where PBEsol shows no level of the defect's own for more electrons, so such a state isn't ruled out.", "O₂ is taken as no richer than at 1000 K and 1 bar, and all else is at 0 K. With the Fermi level less than 3.42 eV above the valence-band top its energy is below zero, so it would form until it had pushed the Fermi level back.", "Only the nearest neighbours are listed, so longer bonds may be left out. HSE06 often makes so wide a gap too narrow, by a few tenths of an eV or, in the widest, by over 2 eV, so levels may lie further from one edge or both than is given, and one just inside the true gap may be missed. The edges' error also passes into the formation energies of charged states, and of those with a shallow or localised carrier."]}, "run_times": {"this_property": ["Our DFT code, r²SCAN single point (40 atoms, 24 k-points): 16 s on 4 vCPUs (AMD EPYC).", "Our DFT code, HSE06 single point with band energies (40 atoms, 16 k-points, bands at 1 k-point): 2.4 min on 16 vCPUs (Intel Xeon).", "Our DFT code, r²SCAN single point with band energies (40 atoms, 54 k-points, bands at 4 k-points): 10 s on 16 vCPUs (Intel Xeon).", "Our DFT code, r²SCAN DFPT Γ-point phonons, permittivity and Born charges with their ground state (40 atoms, 24 k-points, further k-points of its own for the field's response): 1.7 min on 16 vCPUs (AMD EPYC).", "pydefect, finite-size charge corrections, 13 runs: 2 to 4 s each on 4 vCPUs, summing to 42 s.", "Our DFT code, r²SCAN single point, 3 runs (120 atoms, 1 k-point): from 33 s (charged cell) to 45 s on 16 vCPUs (Intel Xeon), summing to 1.9 min.", "Our DFT code, r²SCAN single point (120 atoms, 1 k-point): 28 s on 4 vCPUs (Intel Xeon).", "Its runs, timed or not, include those on the perfect crystal, and any on an element, but not those behind its hull of competing phases."]}}